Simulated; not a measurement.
{"formula": "La3AgSnS7", "space_group": "P6_3", "property": "lattice thermal conductivity", "of": {"temperature_K": 600}, "method": {"name": "the phonons' Boltzmann equation with three-phonon, four-phonon and isotope scattering, and wave-like tunnelling between branches, on forces from r²SCAN", "program": "The DFT code, phono3py 4.13 and FourPhonon 1.3, with our own scripts for the force constants", "known_error": "In our test of r²SCAN near 300 K on 7 crystals with such strongly damped phonons, it was typically a factor of 1.4 from the measured value, and mostly too low."}, "notes": ["The crystal is taken as perfectly ordered, and any mixing of its elements on one kind of site, as in a solid solution, would usually lower the conductivity, and greatly if their masses differ widely.", "The conductivity is a mean over directions, for the perfect lattice as it is at 0 K, whether or not that survives to this temperature.", "The force constants were fitted to the forces in 58 randomly displaced supercells, with Born charges found by perturbation theory with r²SCAN.", "The strongest bonds set the cubic forces' share, which says little of a loosely held atom.", "The carriers' medians are weighted by the heat that each mode carries, and that of the free path needn't be the product of the other two. These medians follow whichever modes still carry the heat, so more scattering can raise them.", "Branches are counted from the lowest at each wavevector.", "The phonons' mesh has 275 wavevectors, and a listed mode's share of the heat is that of all its equivalent wavevectors together. The modes nearest Γ also stand for the longer waves that the mesh misses, so their shares, and those of the lowest frequencies, depend on the mesh.", "Tunnelling between branches is in the conductivity, and is left out of the shares of the heat and of the medians.", "The grains' walls are taken to scatter every phonon. The values by axis within one grain have the bulk crystal's tunnelling.", "Wavevectors q are in the reciprocal axes of the conventional cell.", "The values leave out spin–orbit coupling.", "The remaining notes are on the crystal's structure and ground state.", "r²SCAN puts Cu's and Ag's filled d levels too high, so such a compound's gap is typically 0.6 to 1.1 eV too narrow, and can close."], "caution": "Some of these results are doubtful; see the notes after them.", "structure": {"cell": {"a": 10.486, "c": 6.049}, "sites": [["Ag", "2a", 0, 0, 0], ["La", "6c", 0.1311, 0.359, 0.0654], ["Sn", "2b", "1/3", "2/3", 0.6435], ["S", "2b", "1/3", "2/3", 0.2541], ["S", "6c", 0.0953, 0.5788, 0.8108], ["S", "6c", 0.1003, 0.2664, 0.5392]], "relaxed_in": "r²SCAN", "starting_structure": "a calculated one from the Materials Project"}, "values": {"conductivity_W_per_m_K": 0.91, "conductivity_by_axis_W_per_m_K": {"a": 0.76, "b": 0.76, "c": 1.2}, "isotopically_pure_conductivity_W_per_m_K": 0.91, "conductivity_in_100_nm_grains_W_per_m_K": 0.77, "conductivity_by_axis_within_one_100_nm_grain_W_per_m_K": {"a": 0.65, "b": 0.65, "c": 1.0}, "frequency_below_which_heat_is_carried_in_100_nm_grains_cm-1": {"50%": 41, "90%": 84}, "percent_of_heat_by_the_lowest_three_branches_in_100_nm_grains": 62, "lattice_thermal_diffusivity_mm2_per_s": 0.54, "isochoric_heat_capacity_MJ_per_m3_K": 1.69, "heat_carriers": {"median_free_path_nm": 15, "median_speed_km_per_s": 2.1, "median_lifetime_ps": 7.3, "percent_of_heat_capacity_that_carries_half_the_heat": 0.59}, "frequency_below_which_heat_is_carried_cm-1": {"50%": 37, "90%": 73}, "percent_of_heat_by_frequency_cm-1": {"0 to 20": 20, "20 to 40": 33, "40 to 60": 30, "60 to 80": 8, "80 to 100": 2, "100 to 120": 2, "over 120": 4}, "percent_of_heat_by_branch": {"1": 22, "2": 32, "3": 12, "4": 13, "5": 3, "6": 2, "7 to 72": 15}, "modes_that_carry_the_most_heat": [{"branch": 4, "at": "q = (1/5, 0, 1/11)", "equivalent_wavevectors": 12, "frequency_cm-1": 42, "speed_km_per_s": 3.6, "lifetime_ps": 7.6, "percent_of_heat": 7.1}, {"branch": 2, "at": "q = (1/5, 0, 1/11)", "equivalent_wavevectors": 12, "frequency_cm-1": 23, "speed_km_per_s": 2.4, "lifetime_ps": 16, "percent_of_heat": 7.0}, {"branch": 2, "at": "q = (1/5, 0, 0)", "equivalent_wavevectors": 6, "frequency_cm-1": 19, "speed_km_per_s": 2.4, "lifetime_ps": 20, "percent_of_heat": 5.5}, {"branch": 1, "at": "q = (1/5, 0, 0)", "equivalent_wavevectors": 6, "frequency_cm-1": 18, "speed_km_per_s": 2.4, "lifetime_ps": 20, "percent_of_heat": 5.2}, {"branch": 1, "at": "q = (1/5, 0, 1/11)", "equivalent_wavevectors": 12, "frequency_cm-1": 19, "speed_km_per_s": 2.0, "lifetime_ps": 12, "percent_of_heat": 3.7}, {"branch": 2, "at": "q = (1/5, 0, 2/11)", "equivalent_wavevectors": 12, "frequency_cm-1": 31, "speed_km_per_s": 2.3, "lifetime_ps": 11, "percent_of_heat": 3.2}, {"branch": 4, "at": "q = (1/5, 0, 2/11)", "equivalent_wavevectors": 12, "frequency_cm-1": 55, "speed_km_per_s": 3.4, "lifetime_ps": 4.7, "percent_of_heat": 3.0}, {"branch": 2, "at": "q = (0, 0, 1/11)", "equivalent_wavevectors": 2, "frequency_cm-1": 13, "speed_km_per_s": 2.5, "lifetime_ps": 45, "percent_of_heat": 2.9}], "heat_capacity_weighted_anharmonic_linewidth_percent_of_frequency": 4.8, "cubic_forces_at_classical_thermal_displacements_percent_of_harmonic": 26, "four_phonon_percent_of_heat_carrying_phonons_scattering": 14, "tunnelling_percent_of_conductivity": 25}, "ground_state": {"method": "r²SCAN", "program": "dft", "energy_above_hull_meV_per_atom": 0, "magnetic_order": "none"}, "notes_on_the_results": {"notes": ["The conductivity would be 14% higher without four-phonon scattering, and unchanged in the relaxation-time approximation.", "Our own correction for the longest sound waves, which phono3py's mesh samples poorly, gives 12% of the conductivity.", "Tunnelling isn't calculated again for the mean values without four-phonon scattering, with one isotope of each element and in grains, but is held at 0.22 W/(m K).", "By the fitted force constants, the lowest optical mode at Γ is 33 cm⁻¹, moving the atoms mostly along c, with 83% of its kinetic energy on Ag and 12% on La; and the lowest mode of the waves that double the cell, at M, is 30 cm⁻¹, moving the atoms mostly along c, with 92% of its kinetic energy on Ag. Under 40 cm⁻¹ the fit can be off by tens of cm⁻¹, and can hide a weak instability.", "At 600 K its phonons are strongly damped. Heat then also shifts their frequencies, which is left out, and can change the value by a third or more.", "A separate calculation of its harmonic spectrum, by frozen waves, found no imaginary mode at its own wavevectors."]}, "run_times": {"this_property": ["Drawing of randomly displaced supercells: 3 s on 4 vCPUs (Intel Xeon).", "r²SCAN single point, 62 runs: from 15 s (72 atoms, 4 k-points) to 2.4 min (120 atoms, 6 k-points) on 16 vCPUs, summing to 37 min.", "r²SCAN DFPT permittivity and Born charges with their ground state (24 atoms, 45 k-points, further k-points of its own for the field's response): 80 s on 16 vCPUs (AMD EPYC).", "phono3py and FourPhonon, phonon Boltzmann transport with three-phonon scattering and randomly sampled four-phonon processes, after a fit of force constants to given forces (24 atoms, 275 three-phonon q-points): 4.0 min on 16 vCPUs (AMD EPYC).", "Together these used 11 vCPU-hours."]}}